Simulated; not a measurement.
{"film": "amorphous Na₂Si₂O₅", "gas": "N₂", "method": "Plane-wave PAW DFT in VASP 6.6.1, at Γ, in fixed periodic cells with one neutral molecule or atom of the gas. The learned potential PET-MAD-S 1.6, with D3, proposed the sites and paths, and chose the optimiser's steps. Any structure here was then relaxed on r²SCAN+rVV10's own forces, with a cutoff of 400 eV and VASP's standard PAW datasets for most non-metals. Those settings also gave the vibrations, and leave multiple bonds such as N₂'s about 1% too long. Energies are single points at those structures, with more accurate datasets and a cutoff of 600 eV, in r²SCAN+rVV10, rev-vdW-DF2, PBE0-D3(BJ) and r²SCAN. The last lacks long-range dispersion, and any of them may prefer another site or path than the first's. Spin is assumed to be absent. Energies have no zero-point or thermal term, unless they say so.", "cells": "The film is modelled by 6 periodic cells, with no surface, which were chosen from 8 for a low energy, a wide gap and few dangling bonds. First the learned potential PET-MAD-S 1.6 quenched them from the melt at a median of about 70 K/ps, with springs to keep hot anions from pairing. r²SCAN, in an earlier build of our DFT code, then aged each by keeping whichever of over 100 local disturbances lowered it, and r²SCAN+rVV10 relaxed it to zero stress. This case tried 5 of them, with their atoms relaxed again in VASP.", "check_against_measurements": "This case has no verdict of its own. r²SCAN+rVV10's medians, with zero-point energy, were compared with measurements by marks that were set beforehand. Plain, melt-quenched amorphous SiO₂ passes, against silica glass. For He, Ne, H₂, O₂, Ar and N₂ the barriers to diffusion are off by 0.11 eV (14%) on average, and the permeabilities, at 200 to 1,000 °C, by a factor of 5. With Kr too, the permeabilities' activation energies are off by 0.16 eV (19%). Ar's barriers are too high, and O₂'s and N₂'s too low. SiO₂ of ordinary density that was built by bond switching is too open: its permeabilities are about 30 times too high, and their activation energies just miss their mark of 25%. A looser set of four barriers to diffusion, whose real films may differ from these cells, is off by 44%, and misses its mark of 35%. He's in amorphous ZrSiO₄ is within 1%, and water's is too low by under 10% in SiO₂ and by about a quarter in porous SiCOH, but H₂'s in hydrogenated carbon is six times too high. Against membranes that probably have pores or defects, with no mark, the activation energies of He and H₂ in SiC:H are six to eight times too high, and in the most methylated SiCOH, He's is about 20% too high and CO₂'s a third of the measured one. So a deposited film may pass a gas far more easily than these cells do.", "known_errors": "These are of the barrier to permeation in r²SCAN+rVV10, with percentages of the values' mean size. A case's cells scatter by 0.42 eV (37%) on average, as a standard deviation, so a median of five is itself rough. In cells of 22 films, nearly all of light elements, eight k-points or single points in a second code (our DFT code) each moved it by under 0.01 eV (under 1%) on average. Relaxing at the final settings moved it by 0.02 eV (1%), mostly through one cell that fell by a fifth. In the learned potential, eight copies of the cell with one molecule lowered it by 0.04 eV (3%) on average, and by up to 0.12 eV, in the 20 that converged. A harder search from another seed gave the same value, to 0.03 eV, in 24 of 28 cells, a lower one in two, a higher one in one, and no path in one. ", "film_alone": {"atoms_in_a_cell": {"Na": 24, "O": 60, "Si": 24}, "density_g_per_cm3": 2.49, "median_gap_at_Γ_eV": {"r²SCAN+rVV10": 4.05, "rev-vdW-DF2": 3.43, "PBE0-D3(BJ)": 6.0, "r²SCAN": 4.17}}, "definitions": "A cell's path is the lowest that was found on which the gas can go on without end, in any one direction, through the periodic film. A window is a narrow place between two voids, and a top is a maximum of the energy along a path. The barrier to permeation is the highest top's energy minus the free gas's, and is negative where the whole path lies below that. The barrier to diffusion is that top's energy minus the cell's lowest site's, for a gas that has come to equilibrium among the sites. The gas has to stay whole, with no new covalent bond, though it may bind to a metal's ion, and H₂O, NH₃, HF and H₂ to any cation. Nothing here includes pinholes, cracks, grain boundaries, pores wider than a cell or transport after a reaction, any of which can carry far more in a real film. The potential searched the windows, dropping any hop in which the gas reacts, and it alone shows that a path joins up. DFT converged those of its tops that could be the highest, and their rivals, and then relaxed to both sides of the highest. A ring is a loop of the film's bonds at that top. The gas is followed in straight lines from the top to the minima on both sides, and may cross the smallest ring well before or after the top, which counts only if that ring is still whole. A larger ring is also named if one was found around the gas at the top. A top's lowest vibration is taken for the one along the path, and is left out. The gas's vibrations are harmonic, with the film held. One whose force constant is negative or under 0.05 eV/Å² is listed as soft, and is raised to that wherever it's used. The film's strain energy is that of its atoms as they stand, with the gas taken away, minus the relaxed film's. Two of the film's atoms count as bonded up to 0.33 Å beyond their covalent radii's sum, but not a metal to a metal, Si or Ge, nor two cations that only share an edge. A bond is listed as broken or made only if their distance also changes by more than 0.5 Å.", "cells_with_a_value": 5, "doubts": ["Some of these results are doubtful; see the notes after them."], "median_barrier_to_permeation_eV": {"r²SCAN+rVV10": 1.39, "rev-vdW-DF2": 1.53, "PBE0-D3(BJ)": 1.54, "r²SCAN": 1.68}, "methods_with_dispersion_agree_on_that": {"on_the_sign": true, "spread_eV": 0.15, "as_a_percent_of_r²SCAN+rVV10's": 11}, "median_barrier_to_diffusion_eV": {"rev-vdW-DF2": 1.51, "PBE0-D3(BJ)": 1.53, "r²SCAN": 1.48}, "r²SCAN+rVV10's_medians_with_the_gas's_zero-point_energy_eV": {"permeation": 1.45, "diffusion": 1.47}, "rough_permeability": {"about": "By transition-state theory at each cell's highest top alone: (kT/h) × (q_top/q_gas) × exp(−E/kT) × L²/(3V) ÷ RT. E is the barrier to permeation with no zero-point energy, L the path's repeat and V the cell's volume. q_top is the partition function of the gas's vibrations there, less the lowest, and q_gas the free ideal gas's in a unit volume, both from the bottoms of their wells. Every method takes r²SCAN+rVV10's vibrations. For a dilute gas, the flux through a film is this times the difference in pressure, divided by the thickness. It leaves out other paths and tops, tunnelling, the film's own motion and any change in the film on heating. It's therefore uncertain by a power of ten at best, and by many where the barrier is high, the film is cold or the cells differ.", "median_log10_of_mol_per_m_s_Pa": {"25 °C": {"r²SCAN+rVV10": -39.8, "rev-vdW-DF2": -41.8, "PBE0-D3(BJ)": -42.2, "r²SCAN": -44.6}, "200 °C": {"r²SCAN+rVV10": -30.8, "rev-vdW-DF2": -31.9, "PBE0-D3(BJ)": -32.2, "r²SCAN": -33.7}, "400 °C": {"r²SCAN+rVV10": -26.1, "rev-vdW-DF2": -26.8, "PBE0-D3(BJ)": -27.1, "r²SCAN": -28.2}}, "r²SCAN+rVV10's_in_each_cell": {"25 °C": [-40.4, -35.2, -40.0, -36.9, -39.8], "200 °C": [-31.0, -27.8, -30.9, -28.9, -30.8], "400 °C": [-26.1, -24.0, -26.1, -24.7, -26.1]}}, "by_cell": {"cell 1": {"search": "The potential tried 71 windows and relaxed 132 hops among 61 sites, in 72,405 force calls. The path repeats after 18.7 Å. DFT was run at 3 of its 20 tops, and at 5 of rival paths.", "highest_top": {"energy_above_the_free_gas_eV": {"r²SCAN+rVV10": 1.45, "rev-vdW-DF2": 1.53, "PBE0-D3(BJ)": 1.59, "r²SCAN": 1.74}, "r²SCAN+rVV10": {"it_is": "a converged saddle", "zero-point_energy_above_the_free_gas's_eV": 0.06, "gas's_wavenumbers_per_cm": [180, 220, 260, 300, 2480], "gas's_bonds_Å": [1.112], "nearest_contacts_Å": "N···Na 2.46, N···Na 2.46, N···O 2.50, N···O 2.55, N···O 2.58, N···O 2.79", "gas's_Bader_charge": -0.05, "from_its_centre_to_the_untouched_film's_nearest_atom_Å": 1.27, "film's_largest_move_Å": "Na 1.86", "film's_strain_energy_eV": 0.89, "part_of_that_which_stays_once_the_film_is_relaxed_without_the_gas_eV": 0.25, "film's_bonds_changed": {"broken": {"Na–O": 6}, "made": {"Na–O": 3}}, "gas's_atoms_from_its_centre_Å": "N 0.10 0.46 -0.30; N -0.10 -0.46 0.30"}}, "barrier_to_diffusion_eV": {"r²SCAN+rVV10": 1.28, "rev-vdW-DF2": 1.12, "PBE0-D3(BJ)": 1.27, "r²SCAN": 1.3}, "the_step_across_that_top_in_r²SCAN+rVV10": {"gas's_move_Å": 3.3, "film's_largest_move_Å": 0.8, "smallest_ring_found_that_the_gas_passes_through": "Na₂Si₃O₅", "top_above_the_minima_on_its_two_sides,_at_the_relaxations'_settings_eV": [0.32, 0.56]}}, "cell 2": {"search": "The potential tried 74 windows and relaxed 46 hops among 46 sites, in 46,421 force calls. The path repeats after 11.6 Å. DFT was run at 3 of its 8 tops, and at 2 of rival paths.", "highest_top": {"energy_above_the_free_gas_eV": {"r²SCAN+rVV10": 1.13, "rev-vdW-DF2": 1.35, "PBE0-D3(BJ)": 1.29, "r²SCAN": 1.4}, "r²SCAN+rVV10": {"it_is": "a structure that was relaxed across the path, where the energy was still rising", "zero-point_energy_above_the_free_gas's_eV": 0.05, "gas's_wavenumbers_per_cm": [170, 210, 230, 260, 2460], "gas's_bonds_Å": [1.114], "nearest_contacts_Å": "N···Na 2.34, N···O 2.55, N···O 2.70, N···O 2.78, N···O 2.80, N···Na 2.92", "gas's_Bader_charge": -0.06, "from_its_centre_to_the_untouched_film's_nearest_atom_Å": 0.74, "film's_largest_move_Å": "Na 1.73", "film's_strain_energy_eV": 0.96, "film's_bonds_changed": {"broken": {"Na–O": 3}, "made": {"Na–O": 5}}, "gas's_atoms_from_its_centre_Å": "N 0.24 -0.47 -0.19; N -0.24 0.47 0.19", "film's_atoms_within_4_Å_of_that_centre": "Na -0.19 -0.32 2.40; O 1.36 2.17 -0.83; O -1.19 0.40 -2.43; O -2.66 -0.65 -0.23; O 2.96 0.13 0.10; O 1.78 -0.88 2.27; Na 1.29 0.61 -2.70; Si -2.50 -0.51 -1.87; Si 2.66 1.76 -0.04; Na -0.57 3.38 0.10; Si -2.78 -1.75 0.97; O -1.74 -2.92 0.93; O -2.54 -0.82 2.37; O 0.50 2.08 2.88; Si 3.18 -0.76 1.52; Na 2.81 -1.89 -1.50; O -1.68 3.01 -1.82; Si -2.18 1.79 -2.71; O 2.74 2.40 1.47"}}, "barrier_to_diffusion_eV": {"r²SCAN+rVV10": 1.23, "rev-vdW-DF2": 1.27, "PBE0-D3(BJ)": 1.32, "r²SCAN": 1.24}}, "cell 3": {"search": "The potential tried 71 windows and relaxed 89 hops among 65 sites, in 55,873 force calls. The path repeats after 11.1 Å. DFT was run at 1 of its 6 tops, and at 2 of rival paths.", "highest_top": {"energy_above_the_free_gas_eV": {"r²SCAN+rVV10": 1.42, "rev-vdW-DF2": 1.63, "PBE0-D3(BJ)": 1.54, "r²SCAN": 1.69}, "r²SCAN+rVV10": {"it_is": "a converged saddle", "zero-point_energy_above_the_free_gas's_eV": 0.05, "gas's_wavenumbers_per_cm": [140, 210, 250, 280, 2470], "gas's_bonds_Å": [1.113], "nearest_contacts_Å": "N···Na 2.48, N···Na 2.48, N···O 2.50, N···O 2.55, N···Na 2.57, N···O 2.78", "gas's_Bader_charge": -0.07, "from_its_centre_to_the_untouched_film's_nearest_atom_Å": 1.28, "film's_largest_move_Å": "Na 2.18", "film's_strain_energy_eV": 1.18, "film's_bonds_changed": {"broken": {"Na–O": 10}, "made": {"Na–O": 7}}, "gas's_atoms_from_its_centre_Å": "N -0.24 -0.46 0.20; N 0.24 0.46 -0.20", "film's_atoms_within_4_Å_of_that_centre": "O -0.47 -0.67 -2.38; O 0.48 1.76 1.92; Na 0.23 -0.69 2.63; Na 2.42 0.96 0.85; O -2.75 -0.36 -0.97; O 1.73 -2.35 0.81; Na -2.10 -2.23 0.00; Si -2.04 -0.13 -2.35; O 3.11 0.42 -1.24; Na 0.72 3.32 0.13; O -2.02 -1.32 2.55; Na 2.67 -2.04 -1.10; Si -0.75 2.20 2.78; O -1.85 1.38 -2.89; O 2.50 -0.67 2.65; Si 0.52 -1.08 -3.57; O -0.78 3.52 -1.53; O 2.13 -1.05 -3.17; O -2.22 2.57 2.07"}}, "barrier_to_diffusion_eV": {"r²SCAN+rVV10": 1.46, "rev-vdW-DF2": 1.51, "PBE0-D3(BJ)": 1.53, "r²SCAN": 1.48}, "the_step_across_that_top_in_r²SCAN+rVV10": {"gas's_move_Å": 2.7, "film's_largest_move_Å": 1.9, "smallest_ring_found_that_the_gas_passes_through": "Na₄Si₃O₇", "top_above_the_minima_on_its_two_sides,_at_the_relaxations'_settings_eV": [0.43, 0.28]}}, "cell 4": {"search": "The potential tried 72 windows and relaxed 43 hops among 39 sites, in 44,965 force calls. The path repeats after 16.6 Å. DFT was run at 2 of its 6 tops, and at 3 of rival paths.", "highest_top": {"energy_above_the_free_gas_eV": {"PBE0-D3(BJ)": 1.29, "r²SCAN": 1.5}, "r²SCAN+rVV10": {"it_is": "a converged saddle", "zero-point_energy_above_the_free_gas's_eV": 0.06, "gas's_wavenumbers_per_cm": [160, 210, 310, 350, 2480], "gas's_bonds_Å": [1.112], "nearest_contacts_Å": "N···Na 2.44, N···O 2.45, N···O 2.46, N···O 2.52, N···O 2.58, N···Na 2.58", "gas's_Bader_charge": -0.08, "from_its_centre_to_the_untouched_film's_nearest_atom_Å": 2.23, "film's_largest_move_Å": "O 0.47", "film's_strain_energy_eV": 0.59, "film's_bonds_changed": "none", "gas's_atoms_from_its_centre_Å": "N -0.03 -0.34 0.44; N 0.03 0.34 -0.44"}}, "barrier_to_diffusion_eV": {"rev-vdW-DF2": 1.71, "PBE0-D3(BJ)": 1.58, "r²SCAN": 1.6}, "the_step_across_that_top_in_r²SCAN+rVV10": {"gas's_move_Å": 4.7, "film's_largest_move_Å": 1.2, "smallest_ring_found_that_the_gas_passes_through": "Na₂Si₄O₆", "top_above_the_minima_on_its_two_sides,_at_the_relaxations'_settings_eV": [0.35, 0.7]}}, "cell 5": {"search": "The potential tried 72 windows and relaxed 91 hops among 60 sites, in 71,512 force calls. The path repeats after 11.6 Å. DFT was run at 3 of its 8 tops, and at 7 of rival paths. It found a dip beside the highest, and so searched on beyond that.", "highest_top": {"energy_above_the_free_gas_eV": {"r²SCAN+rVV10": 1.39, "rev-vdW-DF2": 1.61, "PBE0-D3(BJ)": 1.58, "r²SCAN": 1.68}, "r²SCAN+rVV10": {"it_is": "a converged saddle", "zero-point_energy_above_the_free_gas's_eV": 0.06, "gas's_wavenumbers_per_cm": [200, 220, 260, 290, 2440], "gas's_bonds_Å": [1.115], "nearest_contacts_Å": "N···Na 2.43, N···Na 2.43, N···O 2.49, N···O 2.49, N···O 2.61, N···O 2.74", "gas's_Bader_charge": -0.1, "from_its_centre_to_the_untouched_film's_nearest_atom_Å": 1.04, "film's_largest_move_Å": "Na 1.73", "film's_strain_energy_eV": 0.99, "film's_bonds_changed": {"broken": {"Na–O": 4}, "made": {"Na–O": 2}}, "gas's_atoms_from_its_centre_Å": "N -0.03 0.39 -0.40; N 0.03 -0.39 0.40"}}, "barrier_to_diffusion_eV": {"r²SCAN+rVV10": 1.58, "rev-vdW-DF2": 1.65, "PBE0-D3(BJ)": 1.69, "r²SCAN": 1.59}, "the_step_across_that_top_in_r²SCAN+rVV10": {"gas's_move_Å": 3.2, "film's_largest_move_Å": 0.7, "smallest_ring_found_that_the_gas_passes_through": "Na₃Si₃O₆", "top_above_the_minima_on_its_two_sides,_at_the_relaxations'_settings_eV": [0.0, 1.08]}}}, "notes_on_the_results": {"doubts": ["The search in cell 1 stopped at its limit, so a lower path is more likely to have been missed there.", "The relaxations from the two sides of cell 2's highest top ended in about the same place, so DFT hasn't shown what it joins.", "At cell 2's highest top, no saddle was accepted, and the energy was still rising along the proposed direction, so that value could be too low or too high.", "In cell 2, r²SCAN+rVV10 confirmed no saddle at 1 of the path's tops, and slid well aside and below the proposal there, so the value may be too low.", "The search in cell 2 stopped at its limit, so a lower path is more likely to have been missed there.", "The search in cell 3 stopped at its limit, so a lower path is more likely to have been missed there.", "The search in cell 5 stopped at its limit, so a lower path is more likely to have been missed there."]}, "run_times": ["r²SCAN+rVV10 relaxation and vibrations of the free gas, in VASP (2 atoms): 443 s on 16 vCPUs (Intel Xeon).", "single points in r²SCAN+rVV10, then rev-vdW-DF2, then r²SCAN, then PBE0-D3(BJ), in VASP, 16 runs (2 to 110 atoms): 156 to 2,973 s each on 16 vCPUs (AMD EPYC, Intel Xeon).", "r²SCAN+rVV10 relaxation of the film alone, in VASP, 13 runs (108 atoms): 309 to 2,163 s each on 16 vCPUs (AMD EPYC, Intel Xeon).", "the search for sites and paths with the learned potential PET-MAD-S 1.6, 5 runs (110 atoms): 5,032 to 10,732 s each on 16 vCPUs (AMD EPYC, Intel Xeon).", "r²SCAN+rVV10 relaxation of the gas at a site, in VASP, 15 runs (110 atoms): 372 to 781 s each on 16 vCPUs (AMD EPYC, Intel Xeon).", "r²SCAN+rVV10 search for the saddle at a top, in VASP, 32 runs (110 atoms): 845 to 7,028 s each on 16 vCPUs (AMD EPYC, Intel Xeon).", "r²SCAN+rVV10 relaxations from both sides of the highest top, in VASP, 6 runs (110 atoms): 2,513 to 7,266 s each on 16 vCPUs (AMD EPYC, Intel Xeon).", "single points in r²SCAN+rVV10, in VASP, 10 runs (108 atoms): 248 to 558 s each on 16 vCPUs (AMD EPYC, Intel Xeon).", "r²SCAN+rVV10 vibrations of the gas in the held film, in VASP, 10 runs (110 atoms): 996 to 2,268 s each on 16 vCPUs (AMD EPYC, Intel Xeon)."]}